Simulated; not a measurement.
{"formula": "Ni2MnSb", "space_group": "Fm-3m", "property": "Mössbauer parameters", "of": {"nucleus": "121Sb"}, "method": {"name": "r²SCAN", "program": "dft", "known_error": "In our tests its isomer shifts missed 16 measured ones by 0.5 mm/s on average, and its quadrupole couplings missed 83 measured ones of various elements, three of them Sb's, by 10% in the median."}, "notes": ["The parameters are for atoms at rest. Velocities are for the γ ray of 37.13 keV.", "The hyperfine field rests on the calculated magnetic order, leaves out its orbital and dipolar parts, and isn't given as a value. At Sb in Pd₂MnSb it was 15% too large (Phys. Rev. C 13, OSTI 7362589).", "The isomer shift is against InSb, from the density at the nucleus by a straight line that is fitted to the measured shifts of 16 sites. In our tests that line put InSb itself at +0.47 mm/s, and not at zero. How well it ranks similar crystals hasn't been tested.", "The values leave out spin–orbit coupling.", "The remaining notes are on the crystal's structure and ground state.", "r²SCAN can give a metal moments that are too large, or that the real one lacks, and can choose the wrong order."], "structure": {"cell": {"a": 6.029}, "sites": [["Ni", "8c", 0.25, 0.25, 0.25], ["Mn", "4a", 0, 0, 0], ["Sb", "4b", 0.5, 0.5, 0.5]], "relaxed_in": "r²SCAN", "starting_structure": "a measured one from the Crystallography Open Database"}, "values": {"sites": {"Sb": {"isomer_shift_mm_per_s": 3.33, "quadrupole_coupling_mm_per_s": 0, "contact_hyperfine_field_T": null}}}, "ground_state": {"method": "r²SCAN", "program": "dft", "energy_above_hull_meV_per_atom": 109, "magnetic_order": "ferromagnetic"}, "notes_on_the_results": {"notes": ["At Sb the calculation gives a contact hyperfine field of +49.7 T, counted as positive along the crystal's net spin moment.", "By Löwdin's projections, Sb's valence shell holds 1.58 s and 3.94 p electrons. These counts move charge from anions to cations, so they compare only between sites with like neighbours, and to about 0.03 electron. In a few test crystals an s electron was worth about −19 mm/s of shift, and a p electron +1."]}, "run_times": {"this_property": ["r²SCAN single point with electric field gradients (4 atoms, 26×26×26 k-mesh, spin-polarised): 24 s on 16 vCPUs (AMD EPYC).", "r²SCAN single point with electric field gradients (4 atoms, 19×19×19 k-mesh, spin-polarised): 49 s on 4 vCPUs (AMD EPYC).", "r²SCAN single point (4 atoms, 16×16×16 k-mesh, spin-polarised): 25 s on 4 vCPUs (AMD EPYC).", "Together these used 11 vCPU-minutes."]}}